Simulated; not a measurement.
{"formula": "YbNiAl2", "space_group": "Cmcm", "property": "relaxed structure and formation energy", "method": {"name": "r²SCAN", "program": "our DFT code", "known_error": "On alloys and other crystals with few anions or none in our tests, it missed measured formation enthalpies by 0.05 eV per atom and volumes by 1.5% on average."}, "notes": ["A learned potential took the relaxation's first steps, and DFT finished it. No distortion of lower symmetry was looked for, except any that an order of spins or orbitals brings, so the crystal may be unstable against one.", "The hull is built from a list of measured and predicted phases of these elements, in the same method. Most of those were relaxed by a learned potential and then loosely by DFT, which in a few left the potential's cell as it was.", "In our tests the cohesive energies of 22 transition metals missed by 0.4 eV per atom on average, and a compound carries its elements' errors in proportion.", "The states at the Fermi level are averaged over about 0.1 eV.", "The formation energy is relative to fcc Yb, ferromagnetic fcc Ni and fcc Al.", "Our list of phases has no other structure of this formula, so none was compared.", "r²SCAN binds trivalent Yb too weakly, by about 0.6 eV for each Yb atom beyond its usual error, and divalent YbCl₂ by 0.4, in our tests against measurement. It also puts Yb's filled 4f levels too high, which narrows the gap of a compound of divalent Yb or closes it."], "caution": "Some of these results are doubtful; see the notes after them.", "structure": {"cell": {"a": 4.012, "b": 10.07, "c": 6.962}, "sites": [["Yb", "4c", 0, 0.0556, 0.25], ["Ni", "4c", 0, 0.7817, 0.25], ["Al", "8f", 0, 0.3375, 0.0558]], "relaxed_in": "r²SCAN", "before_relaxation": {"source": "a measured one from the Crystallography Open Database", "space_group": "Cmcm", "cell": {"a": 4.04, "b": 9.889, "c": 6.824}, "sites": [["Yb", "4c", 0, 0.0641, 0.25], ["Ni", "4c", 0, 0.7856, 0.25], ["Al", "8f", 0, 0.349, 0.054]]}}, "values": {"formation_energy_eV_per_atom": -0.587, "energy_above_hull_meV_per_atom": 0, "cohesive_energy_eV_per_atom": 4.05, "band_gap_eV": 0.0, "states_at_fermi_level_per_eV_per_atom": 1.26, "unenhanced_sommerfeld_coefficient_mJ_per_K2_per_mol_of_atoms": 2.96, "density_g_per_cm3": 6.75, "volume_Å3_per_atom": 17.58, "magnetic_order": "antiferromagnetic", "kind_of_order_is_decided_in_this_method": false, "net_moment_μB_per_formula_unit": 0.0, "formation_energy_with_spin_orbit_eV_per_atom": -0.605, "band_gap_with_spin_orbit_eV": 0.0, "states_at_fermi_level_with_spin_orbit_per_eV_per_atom": null, "dimensions_of_bonding": 3, "is_polar": false, "nearest_neighbours_Å": {"Ni–Al": 2.44, "Yb–Ni": 2.76}, "neighbours": {"Yb": "3 Ni (1 at 2.76 and 2 at 3.03 Å) and 10 Al (4 at 3.12, 2 at 3.14 and 4 at 3.27 Å)", "Ni": "6 Al (2 at 2.44 and 4 at 2.48 Å) and 3 Yb (1 at 2.76 and 2 at 3.03 Å)", "Al": "3 Ni (1 at 2.44 and 2 at 2.48 Å), 3 Al (1 at 2.70 and 2 at 2.78 Å) and 5 Yb (2 at 3.12, 1 at 3.14 and 2 at 3.27 Å)"}, "shortest_distances_of_other_pairs_Å": {"Yb–Yb": 3.66}, "lowest_mixture_of_other_formulas": [{"formula": "YbNi2Al3", "space_group": "P6/mmm", "share_of_atoms": 0.5, "formation_energy_eV_per_atom": -0.613, "structure_is_by_analogy": true}, {"formula": "YbAl2", "space_group": "Fd-3m", "share_of_atoms": 0.25, "formation_energy_eV_per_atom": -0.492, "structure_is_from": "the Materials Project"}, {"formula": "YbNiAl", "space_group": "Pnma", "share_of_atoms": 0.25, "formation_energy_eV_per_atom": -0.513, "structure_is_by_analogy": true}], "energy_above_that_mixture_meV_per_atom": -30}, "measured": ["Measured at 293 K: a = 4.040 Å, b = 9.889 Å and c = 6.824 Å (Parthé and Gladyshevskii, Zeitschrift für Kristallographie, 1992; COD 8104529). The relaxed volume is 3.2% larger. In the measured cell, the relaxed fractional coordinates put every atom within 0.12 Å of its measured place.", "Measured: volume 17.04 Å³/atom (293 K, diffraction)."], "notes_on_the_results": {"notes": ["The values with spin–orbit coupling rest on a further run, with no atom moved and the spins started along c. All the others leave it out. In our tests on six compounds, our DFT code and VASP differed by 0.01 eV per atom on average in the coupling's effect on the formation energy. The states vary steeply with energy near the Fermi level, so their average can be far from the density at that level itself.", "The relaxed crystal is itself among the listed phases, one from the Materials Project, and the Materials Project or the COD lists a sample in its space group.", "The magnetic order is undecided, since the lowest states are too close to rank with confidence. DFT often gives a metal weak moments that the real one lacks, so this one's may not be real.", "Spin–orbit coupling takes its largest spin moment from 0.29 to 0.17 μB."]}, "run_times": {"relaxation_and_ground_state": ["Our DFT code, r²SCAN single point, 6 runs (8 atoms): from 22 s (320 k-points, light settings) to 6.6 min (320 k-points, spin-polarised, light settings) on 4 vCPUs (AMD EPYC), summing to 12 min.", "Our DFT code, r²SCAN single point, 10 runs (spin-polarised): from 29 s (8 atoms, 600 k-points) to 3.4 min (16 atoms, 160 k-points, light settings) on 16 vCPUs (AMD EPYC), summing to 12 min.", "Our DFT code, r²SCAN relaxation, 2 runs (8 atoms, spin-polarised): 1.9 min (600 k-points, 5 steps) and 2.3 min (288 k-points, 8 steps) on 16 vCPUs (AMD EPYC).", "Our DFT code, r²SCAN single point with band energies (16 atoms, 320 k-points, bands at 174 k-points, spin-polarised): 10 min on 16 vCPUs (AMD EPYC).", "Our DFT code, r²SCAN single point with density of states (16 atoms, 72 k-points, 576-point k-mesh for the density of states, spin-polarised): 79 s on 16 vCPUs (AMD EPYC).", "Our DFT code, r²SCAN+SOC single point with density of states (16 atoms, 72 k-points, 576-point k-mesh for the density of states): 6.8 min on 16 vCPUs (AMD EPYC).", "Together these used 9.9 vCPU-hours."]}}